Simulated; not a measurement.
{"formula": "CaMg6Zn6", "space_group": "P6/mmm", "property": "orbital make-up of the electronic states", "method": {"name": "r²SCAN, with Löwdin's projections of the states", "program": "our DFT code", "known_error": "In our tests on 61 crystals, our DFT code and VASP agreed within 0.05 eV on a centre and 1 point on a share nine times in ten, but another choice of orbitals often changes a share by 10 to 60% of itself, and typically moves a centre by 0.1 eV, or by 0.3 for an early metal's d and 0.7 for a metal's p."}, "notes": ["Our DFT code projects the states on free atoms' orbitals, made orthogonal by Löwdin's method, and our own script averages over energy, so counts and shares are approximate.", "A shell's centre is the mean energy of the middle 80% of its filled states, over all its element's atoms, and its marks are the means around their 10% and 90% points. Its count includes its share of the bonds, so a formally empty shell has one too.", "In our tests against measurement (in arXiv:1505.05245 and arXiv:2007.11150), r²SCAN put the d states of Zn and Cd 1.6 to 3.2 eV too high.", "Energies are from the Fermi level, and states are counted down to −17 eV. A shell may have gaps between its marks, so its centre is a mean and needn't be a level. Weight in a distant band can pull a mark far out, and the centre too.", "Densities of states are of both spins, and are converged to about 5%, except beside narrow peaks and in dips. Those at the Fermi level are averaged over about 0.1 eV, so beside a steep edge they take in its tail.", "The empty d shell of Ca is projected on for the shares, and not for the counts.", "The d shell of Ca is wide enough to take in part of the neighbours' states, so its weight at the Fermi level can be too high."], "caution": "Some of these results are doubtful; see the notes after them.", "values": {"filled_shells": {"Zn 3d": {"electrons_per_atom": 10.0, "centre_eV": -7.65, "lower_mark_eV": -8.0, "upper_mark_eV": -7.3}}, "states_at_the_fermi_level_per_eV_per_atom": 0.3, "mean_states_per_eV_per_atom_in_ranges_from_the_fermi_level": {"−1.5 to 0 eV": 0.36, "−0.3 to 0 eV": 0.33, "0 to 0.3 eV": 0.25, "0 to 1.5 eV": 0.31}, "shares_at_the_fermi_level_percent": {"Ca 3d": 16, "Zn 3d": 1, "the rest": 83}, "states_at_the_fermi_level_per_eV_per_atom_of_its_element": {"Ca 3d": 0.61, "Zn 3d": 0.005}}, "structure": {"cell": {"a": 5.39, "c": 9.609}, "sites": [["Ca", "1a", 0, 0, 0], ["Mg", "2c", "1/3", "2/3", 0], ["Mg", "2d", "1/3", "2/3", 0.5], ["Mg", "2e", 0, 0, 0.3471], ["Zn", "6i", 0.5, 0, 0.24]], "relaxed_in": "r²SCAN", "starting_structure": "a calculated one from the Alexandria database"}, "ground_state": {"method": "r²SCAN", "program": "our DFT code", "energy_above_hull_meV_per_atom": 24, "magnetic_order": "none"}, "notes_on_the_results": {"notes": ["Within 1.5 eV of the Fermi level the density of states, per eV and atom and averaged over about 0.1 eV, is highest (0.39) at −1.35 eV. Within 1.5 eV of the Fermi level it is lowest (0.24) at +0.20 eV.", "The rest of the states lies in shells that aren't named, such as most elements' outer s, or in no orbital, as between the atoms. At the Fermi level it is so large that the named shells are a poor description. Most metals' empty p shells aren't projected on, so their neighbours' counts and shares take in part of that weight.", "The remaining notes are on the crystal's structure and ground state.", "Another structure of this formula, one from Alexandria in space group Immm, lies 14 meV per atom below the crystal."]}, "run_times": {"this_property": ["Our DFT code, r²SCAN single point with density of states, 2 runs (13 atoms, 256 k-points, 1,372-point k-mesh for the density of states): 11 to 13 s each on 16 vCPUs (AMD EPYC).", "Of these, the runs added for the analysis of the shells (methods run: r²SCAN) used 3.5 vCPU-minutes.", "Of these, the runs added for the analysis of the Fermi level (methods run: r²SCAN) used 2.9 vCPU-minutes.", "A calculation may also rest on runs that weren't added for it."]}}